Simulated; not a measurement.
{"material": "ZrO2 with B on 6.25% of the cation sites and compensating vacancies on 1.56% of the O sites, stress-free", "wanted": "its permittivity, stiffness and piezoelectric constants", "series": ["ZrO2 with 2 X on cation sites and 1 anion vacancy, in a cell of 32 formula units, stress-free: the element X changes", "Fluorite oxides with 2 B on cation sites and 1 anion vacancy, in a cell of 32 formula units, stress-free: the host changes", "ZrO2 with 2n B on cation sites and n anion vacancies, in a cell of 32 formula units, stress-free: the number n changes"], "method": "Plane-wave PAW DFT in our DFT code, at 0 K, in a neutral periodic cell of 32 formula units, Zr30B2O63, with a smooth cutoff centred at 570 eV (510 in HSE06). Structures were searched with the learned potential PET-MAD, and relaxed on the forces of r²SCAN+rVV10. The cations are in one fixed quasi-random arrangement. Vacancies and guest anions are on the lowest sites that a search of each stress-free phase found. The search for the tetragonal phase leans against forms in which Hf and Zr lose their eighth bond, so such a form can lie lower. The cell's edges are relaxed and its angles held, but for the monoclinic one. Values in r²SCAN, PBEsol, LDA and HSE06 are each relaxed again in that functional, on its own lattice. Gaps are between the last filled and the first empty level on four k-points that include Γ, after a search for lower electronic states. Optical permittivities and Born charges are by perturbation theory, on k-points that our DFT code refines. The ions' harmonic response, the stiffness and the Berry phases are by finite differences on the k-point (¼, ¼, ¼), and in HSE06 on those four points.", "definitions": "Permittivities are relative and at fixed strain, stiffnesses are at fixed field, and piezoelectric constants are the proper ones. All are those of one domain, with no part from moving walls, hopping defects or a change of phase. Axes 1, 2 and 3 are x, y and z, which lie along or near each cell's a, b and c. In the polar phase a is the long axis, and c points along the polarisation as counted from the fluorite structure. The tetragonal phase has a cell like the fluorite's, and its fourfold axis is that of its largest shift, which is usually a. d33f is along c, with the plane across it clamped. A mean is a third of the trace. The effective polar frequency is that at which one vibration with all the Born charges' strength would give the ions' part of the permittivity. The shifts are means along axis 3, for a field or a strain along it, and linearity is tested only there. Coordinations are Hoppe's effective ones.", "known_errors": ["Mean errors of r²SCAN+rVV10 against measurements at room temperature, with marks that were set beforehand: monoclinic and polar fluorites' static permittivity, 17% on 4 values (mark 25%); bulk yttria-stabilised zirconia's static permittivity, 21% on 4 values (mark 20%) and 44% on 1 change with doping, which misses; doped tetragonal and cubic films' static permittivity, 41% on 6 values (mark 25%), which misses; yttria-stabilised zirconia's optical permittivity, 9% on 1 value (mark 10%).", "For HfO2 and its alloys alone, the sizes were off by these amounts: static permittivity −31 to +145% (8 values).", "For ZrO2 and its alloys alone, the sizes were off by these amounts: static permittivity −11 to +27% (6 values); optical permittivity +9% (1 value).", "Laboratories differ by up to about half on these permittivities. Stiffnesses, piezoelectric constants, strained films and uncompensated vacancies weren't checked against measurements.", "Against denser k-meshes, in one or two doped cells, the semilocal permittivities, stiffnesses and e33 moved by 0.2% at most, and the shears' e by under 2%, but the one k-point splits tetragonal HfO2's two equal principal values by up to 6%.", "In 16 polar cells VASP, along our DFT code's patterns of shifts, differed on average by 2.9% in the ions' part of ε33, 3.7% in e33 and 0.6% in C33.", "In 3 doped hafnias, the standard deviation between two or three quasi-random arrangements was 0 to 2% in the monoclinic phase's mean static permittivity, 1 to 5% in the polar one's, 18 to 39% in the tetragonal one's and 7 to 43% in e33.", "In 5 doped zirconias, the standard deviation between two or three quasi-random arrangements was 0 to 1% in the monoclinic phase's mean static permittivity, 1 to 10% in the polar one's, 2 to 7% in the tetragonal one's and 3 to 32% in e33."], "doubts": ["Some of these results are doubtful; see the notes after them."], "phases": {"polar orthorhombic (Pca2₁)": {"mean_static_permittivity": {"r²SCAN+rVV10": 23.7, "r²SCAN": 24.4, "PBEsol": 24.9, "LDA": 23.4, "HSE06": 23.3}, "static_permittivity_11_22_33": {"r²SCAN+rVV10": [20.5, 24.0, 26.6], "r²SCAN": [21.0, 24.9, 27.1], "PBEsol": [21.7, 25.7, 27.3], "LDA": [20.4, 24.0, 25.9], "HSE06": [20.2, 23.9, 25.8]}, "mean_optical_permittivity": {"r²SCAN+rVV10": 4.89, "r²SCAN": 4.87, "PBEsol": 5.33, "LDA": 5.31, "HSE06": 4.53}, "e33_C_per_m2": {"r²SCAN+rVV10": -0.68, "r²SCAN": -0.54, "PBEsol": -0.61, "LDA": -0.77, "HSE06": -0.49}, "e31_C_per_m2": {"r²SCAN+rVV10": -0.98, "r²SCAN": -1.24, "PBEsol": -0.94, "LDA": -0.53, "HSE06": -1.33}, "e32_C_per_m2": {"r²SCAN+rVV10": -1.39, "r²SCAN": -1.36, "PBEsol": -1.29, "LDA": -1.23, "HSE06": -1.28}, "e15_C_per_m2": {"r²SCAN+rVV10": -0.15, "r²SCAN": -0.21, "PBEsol": -0.16, "LDA": -0.06, "HSE06": -0.24}, "e24_C_per_m2": {"r²SCAN+rVV10": 0.65, "r²SCAN": 0.64, "PBEsol": 0.67, "LDA": 0.69, "HSE06": 0.57}, "d33_pm_per_V": {"r²SCAN+rVV10": -0.3, "r²SCAN": 0.4, "PBEsol": -0.1, "LDA": -1.1, "HSE06": 0.5}, "d31_pm_per_V": {"r²SCAN+rVV10": -1.4, "r²SCAN": -2.7, "PBEsol": -1.4, "LDA": 0.3, "HSE06": -3.3}, "d32_pm_per_V": {"r²SCAN+rVV10": -3.3, "r²SCAN": -3.1, "PBEsol": -3.2, "LDA": -3.2, "HSE06": -2.6}, "d15_pm_per_V": {"r²SCAN+rVV10": -1.9, "r²SCAN": -2.8, "PBEsol": -2.1, "LDA": -0.7, "HSE06": -3.2}, "d24_pm_per_V": {"r²SCAN+rVV10": 9.2, "r²SCAN": 9.2, "PBEsol": 10.2, "LDA": 10.1, "HSE06": 7.8}, "d33f_pm_per_V": {"r²SCAN+rVV10": -1.96, "r²SCAN": -1.57, "PBEsol": -1.82, "LDA": -2.2, "HSE06": -1.4}, "C11_C22_C33_GPa": {"r²SCAN+rVV10": [343, 348, 345], "r²SCAN": [325, 345, 343], "PBEsol": [333, 335, 332], "LDA": [363, 354, 347], "HSE06": [323, 357, 353]}, "C23_C13_C12_GPa": {"r²SCAN+rVV10": [126, 115, 139], "r²SCAN": [123, 107, 129], "PBEsol": [122, 114, 136], "LDA": [131, 130, 153], "HSE06": [125, 104, 127]}, "C44_C55_C66_GPa": {"r²SCAN+rVV10": [71, 76, 107], "r²SCAN": [70, 71, 103], "PBEsol": [67, 72, 102], "LDA": [70, 78, 110], "HSE06": [74, 71, 104]}, "Hill_bulk_and_shear_moduli_GPa": {"r²SCAN+rVV10": [199, 93], "r²SCAN": [192, 90], "PBEsol": [193, 88], "LDA": [210, 93], "HSE06": [193, 93]}, "gap_eV": {"r²SCAN+rVV10": 4.06, "r²SCAN": 4.12, "PBEsol": 3.66, "LDA": 3.63, "HSE06": 5.31}, "lattice_constants_A": {"r²SCAN+rVV10": [5.266, 5.046, 5.088], "r²SCAN": [5.281, 5.058, 5.103], "PBEsol": [5.252, 5.037, 5.078], "LDA": [5.207, 5.002, 5.037], "HSE06": [5.263, 5.045, 5.089]}, "what_explains_them_in_r²SCAN+rVV10": {"volume_per_cation_site_A3": 33.8, "density_g_per_cm3": 5.783, "by_element": {"B": {"coordination": 3.0, "bond_A": 1.395, "bader_charge_e": 2.42, "mean_born_charge_e": 2.51, "shift_against_O_pm_per_MV_per_cm": -0.49, "shift_against_O_pm_per_percent_of_strain": -1.56}, "Zr": {"coordination": 6.6, "bond_A": 2.139, "bader_charge_e": 2.69, "mean_born_charge_e": 5.32, "shift_against_O_pm_per_MV_per_cm": 0.97, "shift_against_O_pm_per_percent_of_strain": -0.6}, "O": {"coordination": 3.1, "bond_A": 2.064, "bader_charge_e": -1.36, "mean_born_charge_e": -2.61}}, "largest_shear_stress_that_the_held_shape_leaves_GPa": 1.5, "anions'_mean_polar_shift_A": 0.249, "vacancies'_and_guest_anions'_sites": [{"what": "anion vacancy", "bonded_sites": ["B", "Zr", "Zr"], "nearest_dopant_A": 2.1}], "effective_polar_frequency_per_cm": 313, "ions'_part_of_the_permittivity_33": {"linear": 21.8, "between fields of ±1 MV/cm": 21.8}, "with_the_ions_clamped": {"e33_C_per_m2": 0.56, "C33_GPa": 418}, "ions'_part_of_e33_C_per_m2": {"linear": -1.24, "between strains of ±0.5%": -1.24}}}, "tetragonal (P4₂/nmc)": {"mean_static_permittivity": {"r²SCAN+rVV10": 29.9, "r²SCAN": 30.3, "PBEsol": 32.0, "LDA": 33.1, "HSE06": 29.2}, "static_permittivity's_principal_values": {"r²SCAN+rVV10": [26.1, 29.7, 34.0], "r²SCAN": [26.5, 30.2, 34.2], "PBEsol": [27.7, 31.0, 37.2], "LDA": [27.4, 32.8, 39.0], "HSE06": [25.6, 28.9, 33.1]}, "mean_optical_permittivity": {"r²SCAN+rVV10": 4.92, "r²SCAN": 4.9, "PBEsol": 5.36, "LDA": 5.37, "HSE06": 4.57}, "Hill_bulk_and_shear_moduli_GPa": {"r²SCAN+rVV10": [200, 72]}, "gap_eV": {"r²SCAN+rVV10": 4.19, "r²SCAN": 4.17, "PBEsol": 3.7, "LDA": 3.88, "HSE06": 5.38}, "lattice_constants_A": {"r²SCAN+rVV10": [5.177, 5.092, 5.094], "r²SCAN": [5.19, 5.107, 5.107], "PBEsol": [5.16, 5.083, 5.085], "LDA": [5.11, 5.035, 5.041], "HSE06": [5.171, 5.093, 5.091]}, "share_of_Hf_and_Zr_with_eight_bonds_of_those_that_vacancies_allow": {"r²SCAN+rVV10": 0.3, "r²SCAN": 0.3, "PBEsol": 0.3, "LDA": 0.53, "HSE06": 0.3}, "what_explains_them_in_r²SCAN+rVV10": {"volume_per_cation_site_A3": 33.57, "density_g_per_cm3": 5.822, "by_element": {"B": {"coordination": 3.0, "bond_A": 1.396, "bader_charge_e": 2.43, "mean_born_charge_e": 2.61, "shift_against_O_pm_per_MV_per_cm": 0.28}, "Zr": {"coordination": 6.5, "bond_A": 2.141, "bader_charge_e": 2.7, "mean_born_charge_e": 5.38, "shift_against_O_pm_per_MV_per_cm": 1.12}, "O": {"coordination": 3.1, "bond_A": 2.068, "bader_charge_e": -1.36, "mean_born_charge_e": -2.64}}, "largest_shear_stress_that_the_held_shape_leaves_GPa": 1.7, "anions'_mean_tetragonal_shift_along_a_b_c_A": [0.25, 0.0, 0.1], "vacancies'_and_guest_anions'_sites": [{"what": "anion vacancy", "bonded_sites": ["B", "Zr", "Zr", "Zr"], "nearest_dopant_A": 2.1}], "effective_polar_frequency_per_cm": 274, "ions'_part_of_the_permittivity_33": {"linear": 26.8, "between fields of ±1 MV/cm": 27.1}}}, "monoclinic (P2₁/c)": {"mean_static_permittivity": {"r²SCAN+rVV10": 18.5, "r²SCAN": 19.0, "PBEsol": 19.5, "LDA": 18.2, "HSE06": 18.3}, "static_permittivity's_principal_values": {"r²SCAN+rVV10": [16.1, 19.2, 20.3], "r²SCAN": [16.6, 19.6, 20.8], "PBEsol": [17.0, 20.1, 21.3], "LDA": [15.9, 18.8, 20.0], "HSE06": [16.3, 18.8, 20.0]}, "mean_optical_permittivity": {"r²SCAN+rVV10": 4.7, "r²SCAN": 4.68, "PBEsol": 5.11, "LDA": 5.1, "HSE06": 4.36}, "Hill_bulk_and_shear_moduli_GPa": {"r²SCAN+rVV10": [201, 88]}, "gap_eV": {"r²SCAN+rVV10": 4.15, "r²SCAN": 4.17, "PBEsol": 3.65, "LDA": 3.64, "HSE06": 5.33}, "lattice_constants_A": {"r²SCAN+rVV10": [5.337, 5.141, 5.178], "r²SCAN": [5.353, 5.156, 5.186], "PBEsol": [5.325, 5.133, 5.17], "LDA": [5.281, 5.094, 5.135], "HSE06": [5.338, 5.149, 5.166]}, "what_explains_them_in_r²SCAN+rVV10": {"angles_deg": [90.0, 90.0, 99.0], "volume_per_cation_site_A3": 35.08, "density_g_per_cm3": 5.571, "by_element": {"B": {"coordination": 3.0, "bond_A": 1.384, "bader_charge_e": 2.42, "mean_born_charge_e": 2.54, "shift_against_O_pm_per_MV_per_cm": 0.14}, "Zr": {"coordination": 6.6, "bond_A": 2.137, "bader_charge_e": 2.68, "mean_born_charge_e": 5.25, "shift_against_O_pm_per_MV_per_cm": 0.56}, "O": {"coordination": 3.1, "bond_A": 2.063, "bader_charge_e": -1.35, "mean_born_charge_e": -2.58}}, "largest_shear_stress_that_the_held_shape_leaves_GPa": 0.3, "vacancies'_and_guest_anions'_sites": [{"what": "anion vacancy", "bonded_sites": ["B", "Zr", "Zr"], "nearest_dopant_A": 2.0}], "effective_polar_frequency_per_cm": 358, "ions'_part_of_the_permittivity_33": {"linear": 14.4, "between fields of ±1 MV/cm": 14.4}}}}, "changes": {"from": "ZrO2, stress-free", "the polar phase's mean static permittivity": {"r²SCAN+rVV10": -1.3, "r²SCAN": -1.4, "PBEsol": -1.5, "LDA": -1.1, "HSE06": -1.5, "methods_agree_on_the_sign": "yes"}, "the polar phase's e33, in C/m²": {"r²SCAN+rVV10": 0.98, "r²SCAN": 0.94, "PBEsol": 0.95, "LDA": 1.01, "HSE06": 0.92, "methods_agree_on_the_sign": "yes"}, "the polar phase's d33 with its plane clamped, in pm/V": {"r²SCAN+rVV10": 2.47, "r²SCAN": 2.33, "PBEsol": 2.47, "LDA": 2.56, "HSE06": 2.16, "methods_agree_on_the_sign": "yes"}, "the tetragonal phase's mean static permittivity": {"r²SCAN+rVV10": -18.8, "r²SCAN": -26.5, "PBEsol": -19.5, "LDA": -7.1, "HSE06": -23.1, "methods_agree_on_the_sign": "yes"}, "the monoclinic phase's mean static permittivity": {"r²SCAN+rVV10": -1.3, "r²SCAN": -1.1, "PBEsol": -1.1, "LDA": -1.3, "HSE06": -0.9, "methods_agree_on_the_sign": "yes"}}, "r²SCAN+rVV10_structure_of_the_polar_phase": {"cell_A": [[10.531, 0.0, 0.0], [0.0, 10.092, 0.0], [0.0, 0.0, 10.176]], "fractional_positions": {"B": "0.9483 0.0978 0.9899; 0.7106 0.5385 0.6699", "Zr": "0.9869 0.9891 0.5003; 0.0283 0.7744 0.7537; 0.0165 0.7559 0.2454; 0.9896 0.4683 0.0139; 0.9874 0.4867 0.5039; 0.0141 0.2576 0.7512; 0.0161 0.2506 0.2590; 0.7718 0.9779 0.7604; 0.7693 0.9869 0.2458; 0.7468 0.7501 0.0094; 0.7364 0.7629 0.4980; 0.7675 0.4862 0.2552; 0.7315 0.2675 0.9925; 0.7438 0.2589 0.5124; 0.4925 0.9813 0.0037; 0.4887 0.9913 0.5031; 0.5171 0.7480 0.7477; 0.5190 0.7527 0.2520; 0.4831 0.4851 0.0062; 0.4820 0.4891 0.4986; 0.5160 0.2531 0.7551; 0.5231 0.2514 0.2553; 0.2719 0.9852 0.7579; 0.2680 0.9812 0.2517; 0.2332 0.7541 0.0017; 0.2347 0.7528 0.5003; 0.2646 0.4853 0.7548; 0.2658 0.4842 0.2507; 0.2374 0.2438 0.9968; 0.2381 0.2518 0.5035", "O": "0.8669 0.8154 0.8632; 0.8878 0.8561 0.6238; 0.8651 0.8584 0.3777; 0.8728 0.8348 0.1341; 0.8033 0.5811 0.5780; 0.9318 0.5883 0.3283; 0.8210 0.5727 0.0622; 0.8801 0.3483 0.8837; 0.8950 0.3492 0.6208; 0.8684 0.3513 0.3783; 0.8841 0.3455 0.1354; 0.9406 0.0831 0.8528; 0.8260 0.0923 0.5905; 0.9347 0.0847 0.3222; 0.8331 0.0872 0.0575; 0.6249 0.8727 0.8759; 0.6385 0.8950 0.6269; 0.6190 0.8916 0.3752; 0.6368 0.8893 0.1252; 0.6826 0.6214 0.7724; 0.5607 0.6656 0.5533; 0.6877 0.6577 0.3179; 0.5725 0.6529 0.0681; 0.6008 0.3738 0.8877; 0.6449 0.4201 0.6366; 0.6202 0.3901 0.3832; 0.6347 0.3909 0.1317; 0.6864 0.1484 0.8238; 0.5727 0.1669 0.5732; 0.6912 0.1539 0.3293; 0.5790 0.1472 0.0813; 0.3756 0.8461 0.8782; 0.3878 0.8528 0.6282; 0.3692 0.8495 0.3787; 0.3925 0.8500 0.1271; 0.4274 0.5873 0.8247; 0.3165 0.5879 0.5763; 0.4345 0.5827 0.3171; 0.3155 0.5818 0.0738; 0.3605 0.3501 0.8771; 0.3888 0.3535 0.6277; 0.3670 0.3518 0.3776; 0.3870 0.3444 0.1274; 0.4384 0.0857 0.8276; 0.3239 0.0871 0.5733; 0.4369 0.0854 0.3244; 0.3183 0.0794 0.0695; 0.1355 0.8879 0.8730; 0.1367 0.8935 0.6259; 0.1167 0.8875 0.3786; 0.1492 0.8701 0.1369; 0.1577 0.6399 0.8309; 0.0630 0.6547 0.5819; 0.1832 0.6476 0.3309; 0.0672 0.6429 0.0773; 0.1161 0.3885 0.8765; 0.1381 0.3879 0.6277; 0.1163 0.3868 0.3789; 0.1355 0.3743 0.1280; 0.1881 0.1581 0.8139; 0.0714 0.1541 0.5695; 0.1853 0.1523 0.3179; 0.0515 0.1485 0.0544"}}, "notes_on_the_results": {"doubts": ["In every method the tetragonal cell has distorted with the cell's own period, and only 30 to 53% of the Hf and Zr that could have eight bonds keep them. That can halve its permittivity."]}, "run_times": ["one phase's search with PET-MAD, and its r²SCAN+rVV10 relaxations in our DFT code, 6 runs (95 atoms): 430 to 1,652 s each on 8 vCPUs (AMD EPYC).", "r²SCAN+rVV10 relaxations and responses to fields and strains, for 3 phases, in our DFT code (95 atoms): 2,732 s on 16 vCPUs (AMD EPYC).", "the phases relaxed again in r²SCAN, in our DFT code, with steps from PET-MAD (95 atoms): 150 s on 8 vCPUs (AMD EPYC).", "r²SCAN relaxations and responses to fields and strains, for 3 phases, in our DFT code (95 atoms): 1,483 s on 16 vCPUs (AMD EPYC).", "the phases relaxed again in PBEsol, in our DFT code, with steps from PET-MAD (95 atoms): 229 s on 8 vCPUs (AMD EPYC).", "PBEsol relaxations and responses to fields and strains, for 3 phases, in our DFT code (95 atoms): 1,568 s on 16 vCPUs (AMD EPYC).", "the phases relaxed again in LDA, in our DFT code, with steps from PET-MAD (95 atoms): 137 s on 8 vCPUs (AMD EPYC).", "LDA relaxations and responses to fields and strains, for 3 phases, in our DFT code (95 atoms): 832 s on 16 vCPUs (AMD EPYC).", "HSE06 relaxations and responses to fields and strains, for 3 phases, in our DFT code (95 atoms): 345 s on one H200."]}